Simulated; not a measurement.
{"material": "amorphous Al₀.₆Sr₀.₄O₁.₃ on Ge", "family": "amorphous insulators on silicon, germanium and other cubic channels", "design": {"channel": "Ge", "host": "Al", "guest": "Sr", "share": 0.4, "nitrogen": 0}, "what": "one periodic stack of amorphous Al₀.₆Sr₀.₄O₁.₃ and Ge(001), with two interfaces", "formula": "Al36Sr24Ge88O94", "method": "A stack is periodic, with two abrupt interfaces on Ge(001), and has no native oxide, interlayer, hydrogen or fixed charge. The insulator has just enough extra anions to take the electrons of the faces' cut bonds. The insulator was melted and quenched between the faces by the learned potential PET-MAD, with every mass set to 25 u, under restraints that keep the channel whole, its back bonds free of anions, the anions apart and the film unpolarised. Then r²SCAN relaxed it for up to about eight steps at one k-point, with the channel's inner planes held, and lined up the two sides by the potentials at their atoms. The insulator's edges are medians over 6 cells of the glass alone, which PET-MAD quenched and r²SCAN relaxed. They are from PBE0 with 1/ε∞ of exact exchange, in one snapshot of PET-MAD's zero-point and 300 K vibrations. The channel's edges are HSE06's at r²SCAN's lattice, with the valence edge raised as spin–orbit coupling raises r²SCAN's. The code is our DFT code, but for the channel's lattice and spin–orbit shift and the glass's ε∞, which are VASP's.", "check_against_measurements": {"summary": "This method failed its check, against internal photoemission from one group on 12 channels and photoemission from seven groups on silicon. Between channels, a change in the insulator's conduction edge over the channel's valence edge was 0.68 eV off (root mean square), where 0.5 was allowed and predicting no change gives 0.70. A change of insulator was 0.69 eV off for electrons, against 0.64, and 0.87 for holes, against 0.92. Without silica, both were about twice as far off as predicting no change. Against internal photoemission, the conduction edges of insulators other than silica lay 0.5 eV too low on silicon, on average, and 0.5 eV too high on germanium. Barriers for holes were 0.7 eV too high on average, and Al₂O₃'s and HfO₂'s on silicon 0.9 to 2.3 eV too high. Nine of the alloy channels weren't compared, SiGe among them. The channel's gap, which the barrier for electrons subtracts, is unchecked, as are the density, the permittivity and the bonds.", "properties": {}}, "caveats": ["The potential feels no long-range field, and it sets where the ions near the interface end up, and so the interface's dipole. Melting eight pairs again in r²SCAN moved their mean barriers by up to 0.7 eV, and the standard errors leave that out.", "A stack has a gap if r²SCAN gives it over 0.3 eV at its one k-point. The others are averaged in, and the mean is unsound if they are the majority.", "By our own rule, a cell is partly crystallised if its cations' strongest Bragg peak is over half a perfect crystal's. Glassy ones have 0.15 to 0.4 of it, and some lie between.", "The hybrid's gaps of these glasses can miss those of real films by about 2 eV either way. Silica's is 9.9 eV against a measured 8.9 (Afanas'ev and Stesmans, 2000)."], "against_photoemission": "This very pair wasn't compared. In the check's Al₂O₃ on Ge, the insulator's conduction edge over the channel's valence edge is 0.58 eV above one group's measured value, and the barrier for holes is 0.48 eV above what follows from that group's gap of the insulator. This design may miss by another amount.", "this_stack": {"electron_barrier_ev": 2.242, "hole_barrier_ev": 3.296, "r2scan_gap_at_one_k_point_ev": 0.805}, "mean_of_all_stacks": {"electron_barrier_ev": 2.557, "hole_barrier_ev": 2.981, "percent_with_a_gap": 100.0}, "partly_crystallised": false, "strongest_bragg_peak_of_the_cations": 0.223, "mean_atom_of_the_channel_faces": {"bonds_to_insulator_anions": 2.062, "bonds_to_insulator_cations": 0.062, "bonds_along_the_face": 0.0, "share_with_under_four_bonds": 0.0}, "largest_force_left_ev_angstrom": 0.056, "quench_ps": 13.8, "structure_from_learned_potential": {"lattice_angstrom": [[11.361, 0.0, 0.0], [0.0, 11.361, 0.0], [0.0, 0.0, 33.815]], "sites_fractional": [["Ge", 0.993, 0.9915, 0.4192], ["Ge", 0.2892, 0.2797, 0.425], ["Ge", 0.024, 0.5199, 0.4245], ["Ge", 0.2317, 0.7526, 0.415], ["Ge", 0.5245, 0.0276, 0.424], ["Ge", 0.7249, 0.2479, 0.4191], ["Ge", 0.4861, 0.5096, 0.4114], ["Ge", 0.7853, 0.7803, 0.4297], ["Ge", 0.1288, 0.3726, 0.3827], ["Ge", 0.3838, 0.1319, 0.3805], ["Ge", 0.1191, 0.8841, 0.3745], ["Ge", 0.3674, 0.6395, 0.3721], ["Ge", 0.6216, 0.3818, 0.3754], ["Ge", 0.8716, 0.131, 0.38], ["Ge", 0.6342, 0.8787, 0.3835], ["Ge", 0.8784, 0.6312, 0.3836], ["Ge", 0.0016, 0.2515, 0.3387], ["Ge", 0.2554, 0.0077, 0.3373], ["Ge", 0.9979, 0.7488, 0.3363], ["Ge", 0.2468, 0.4981, 0.3362], ["Ge", 0.5006, 0.2521, 0.3351], ["Ge", 0.7517, 0.0017, 0.3377], ["Ge", 0.5081, 0.7595, 0.3371], ["Ge", 0.7557, 0.5069, 0.338], ["Ge", 0.125, 0.125, 0.294], ["Ge", 0.375, 0.375, 0.294], ["Ge", 0.125, 0.625, 0.294], ["Ge", 0.375, 0.875, 0.294], ["Ge", 0.625, 0.125, 0.294], ["Ge", 0.875, 0.375, 0.294], ["Ge", 0.625, 0.625, 0.294], ["Ge", 0.875, 0.875, 0.294], ["Ge", 0.0, 0.0, 0.252], ["Ge", 0.25, 0.25, 0.252], ["Ge", 0.0, 0.5, 0.252], ["Ge", 0.25, 0.75, 0.252], ["Ge", 0.5, 0.0, 0.252], ["Ge", 0.75, 0.25, 0.252], ["Ge", 0.5, 0.5, 0.252], ["Ge", 0.75, 0.75, 0.252], ["Ge", 0.125, 0.375, 0.21], ["Ge", 0.375, 0.125, 0.21], ["Ge", 0.125, 0.875, 0.21], ["Ge", 0.375, 0.625, 0.21], ["Ge", 0.625, 0.375, 0.21], ["Ge", 0.875, 0.125, 0.21], ["Ge", 0.625, 0.875, 0.21], ["Ge", 0.875, 0.625, 0.21], ["Ge", 0.0, 0.25, 0.168], ["Ge", 0.25, 0.0, 0.168], ["Ge", 0.0, 0.75, 0.168], ["Ge", 0.25, 0.5, 0.168], ["Ge", 0.5, 0.25, 0.168], ["Ge", 0.75, 0.0, 0.168], ["Ge", 0.5, 0.75, 0.168], ["Ge", 0.75, 0.5, 0.168], ["Ge", 0.125, 0.125, 0.126], ["Ge", 0.375, 0.375, 0.126], ["Ge", 0.125, 0.625, 0.126], ["Ge", 0.375, 0.875, 0.126], ["Ge", 0.625, 0.125, 0.126], ["Ge", 0.875, 0.375, 0.126], ["Ge", 0.625, 0.625, 0.126], ["Ge", 0.875, 0.875, 0.126], ["Ge", 0.9953, 0.0015, 0.0826], ["Ge", 0.2496, 0.2524, 0.0845], ["Ge", 0.003, 0.4968, 0.0828], ["Ge", 0.255, 0.7491, 0.085], ["Ge", 0.5024, 0.9955, 0.0832], ["Ge", 0.7484, 0.2551, 0.0824], ["Ge", 0.5092, 0.495, 0.0833], ["Ge", 0.7475, 0.7533, 0.0808], ["Ge", 0.1219, 0.3629, 0.0398], ["Ge", 0.3805, 0.1312, 0.0447], ["Ge", 0.1333, 0.8776, 0.0447], ["Ge", 0.388, 0.6261, 0.0458], ["Ge", 0.6435, 0.3913, 0.0362], ["Ge", 0.874, 0.1359, 0.0401], ["Ge", 0.6206, 0.8772, 0.0363], ["Ge", 0.8841, 0.63, 0.0409], ["Ge", 0.9991, 0.2461, 0.9913], ["Ge", 0.2257, 0.0349, 0.0067], ["Ge", 0.0338, 0.737, 0.0013], ["Ge", 0.2498, 0.5082, 0.0095], ["Ge", 0.5234, 0.2392, 0.0033], ["Ge", 0.7379, 0.0241, 0.9974], ["Ge", 0.492, 0.7442, 0.9953], ["Ge", 0.8071, 0.4882, 0.9922], ["O", 0.3663, 0.496, 0.5878], ["O", 0.5627, 0.1175, 0.756], ["Al", 0.8784, 0.5648, 0.8238], ["O", 0.591, 0.5961, 0.7544], ["Al", 0.7295, 0.7543, 0.8386], ["O", 0.1427, 0.6204, 0.9953], ["Sr", 0.9622, 0.277, 0.7844], ["Al", 0.625, 0.686, 0.5939], ["O", 0.3097, 0.3572, 0.8935], ["O", 0.9898, 0.4968, 0.7961], ["O", 0.3943, 0.6415, 0.8912], ["Al", 0.5416, 0.6212, 0.9077], ["O", 0.5019, 0.2057, 0.6459], ["O", 0.1327, 0.6347, 0.4341], ["O", 0.1851, 0.3832, 0.7642], ["O", 0.9427, 0.1825, 0.6076], ["O", 0.1279, 0.0832, 0.5546], ["Sr", 0.5903, 0.721, 0.6949], ["Sr", 0.9608, 0.5394, 0.7143], ["O", 0.9318, 0.8603, 0.6604], ["Al", 0.8136, 0.3096, 0.7089], ["O", 0.4547, 0.2597, 0.9546], ["Sr", 0.2612, 0.0208, 0.4938], ["O", 0.555, 0.1829, 0.8823], ["O", 0.7452, 0.0694, 0.8089], ["Al", 0.1426, 0.5042, 0.793], ["O", 0.0113, 0.2147, 0.9392], ["O", 0.1995, 0.4276, 0.5169], ["O", 0.147, 0.0091, 0.6367], ["Al", 0.3545, 0.9197, 0.9366], ["Sr", 0.3058, 0.1767, 0.8513], ["O", 0.4035, 0.7655, 0.7592], ["Al", 0.8623, 0.7163, 0.6504], ["O", 0.7674, 0.7346, 0.608], ["Sr", 0.9043, 0.1634, 0.4918], ["O", 0.8118, 0.9647, 0.9575], ["O", 0.6566, 0.6868, 0.8794], ["O", 0.4401, 0.4386, 0.5119], ["O", 0.7189, 0.2772, 0.5845], ["O", 0.3323, 0.7053, 0.6162], ["O", 0.6215, 0.1317, 0.9756], ["Al", 0.7106, 0.0772, 0.758], ["Sr", 0.5252, 0.7817, 0.4868], ["Sr", 0.8252, 0.047, 0.6736], ["Al", 0.4126, 0.2815, 0.6804], ["O", 0.5378, 0.8136, 0.5819], ["O", 0.9961, 0.2969, 0.5368], ["Al", 0.9292, 0.4971, 0.9083], ["Al", 0.2799, 0.8969, 0.8496], ["O", 0.7419, 0.2907, 0.6646], ["Al", 0.4608, 0.542, 0.5485], ["O", 0.3876, 0.9792, 0.8272], ["O", 0.8134, 0.1771, 0.7365], ["Sr", 0.2942, 0.5787, 0.4797], ["Al", 0.1703, 0.4101, 0.8804], ["O", 0.0745, 0.8415, 0.5912], ["O", 0.2973, 0.2331, 0.4753], ["O", 0.3877, 0.6798, 0.5353], ["Al", 0.2545, 0.7582, 0.7747], ["Al", 0.3262, 0.3326, 0.5164], ["O", 0.8268, 0.5544, 0.945], ["Sr", 0.7075, 0.5073, 0.4908], ["Sr", 0.8713, 0.8254, 0.7459], ["O", 0.0692, 0.0559, 0.4583], ["Sr", 0.8778, 0.8464, 0.5534], ["O", 0.7825, 0.4281, 0.7397], ["O", 0.2962, 0.7959, 0.4595], ["O", 0.2077, 0.5178, 0.8415], ["Al", 0.3308, 0.6188, 0.8455], ["Sr", 0.3771, 0.5118, 0.7425], ["O", 0.0871, 0.1038, 0.0008], ["O", 0.9899, 0.537, 0.5547], ["O", 0.7437, 0.5024, 0.818], ["O", 0.7253, 0.953, 0.7271], ["O", 0.0841, 0.4878, 0.9141], ["Al", 0.8606, 0.0117, 0.8361], ["O", 0.3674, 0.8074, 0.9722], ["Sr", 0.1251, 0.6239, 0.5992], ["Sr", 0.2169, 0.6656, 0.9311], ["O", 0.4677, 0.9794, 0.4687], ["O", 0.3116, 0.9183, 0.5702], ["Sr", 0.5804, 0.9896, 0.8497], ["Al", 0.8029, 0.1425, 0.5842], ["Al", 0.1704, 0.9694, 0.586], ["Al", 0.0448, 0.4378, 0.5201], ["Al", 0.5184, 0.6948, 0.7872], ["O", 0.9614, 0.9597, 0.7989], ["O", 0.4329, 0.5878, 0.8107], ["O", 0.9843, 0.4738, 0.4722], ["Al", 0.4093, 0.5576, 0.6364], ["O", 0.6124, 0.7978, 0.8084], ["O", 0.3259, 0.4849, 0.9642], ["O", 0.5766, 0.6895, 0.9552], ["O", 0.8517, 0.7109, 0.8066], ["O", 0.3472, 0.259, 0.5611], ["O", 0.1523, 0.9824, 0.8426], ["O", 0.6342, 0.1324, 0.4385], ["Al", 0.1104, 0.0013, 0.7924], ["O", 0.9205, 0.6106, 0.8719], ["O", 0.9585, 0.5967, 0.6427], ["O", 0.1814, 0.6266, 0.7641], ["O", 0.2889, 0.2104, 0.705], ["O", 0.8919, 0.8913, 0.444], ["O", 0.4215, 0.8768, 0.6757], ["O", 0.5366, 0.59, 0.4522], ["O", 0.8324, 0.0475, 0.5457], ["Al", 0.3212, 0.7627, 0.6664], ["Al", 0.507, 0.2577, 0.7648], ["O", 0.539, 0.4664, 0.9142], ["Al", 0.0786, 0.8707, 0.6453], ["O", 0.7413, 0.7315, 0.4768], ["O", 0.2526, 0.0204, 0.9558], ["O", 0.8081, 0.8795, 0.8611], ["Al", 0.9708, 0.2462, 0.8892], ["O", 0.0162, 0.7815, 0.9512], ["O", 0.4817, 0.9919, 0.9229], ["O", 0.3682, 0.4163, 0.4308], ["Sr", 0.0273, 0.0021, 0.9346], ["Sr", 0.1062, 0.2084, 0.6661], ["Sr", 0.6588, 0.3598, 0.8636], ["O", 0.6981, 0.0811, 0.62], ["O", 0.6098, 0.5896, 0.5521], ["O", 0.377, 0.6239, 0.6835], ["Al", 0.0654, 0.2137, 0.5742], ["O", 0.5577, 0.6045, 0.632], ["O", 0.7747, 0.3175, 0.4616], ["O", 0.1691, 0.7749, 0.6705], ["O", 0.9663, 0.3313, 0.7003], ["O", 0.3661, 0.2247, 0.7848], ["O", 0.9228, 0.1102, 0.8698], ["O", 0.5893, 0.3537, 0.7927], ["O", 0.2536, 0.7522, 0.8289], ["O", 0.3543, 0.3952, 0.6497], ["Sr", 0.3987, 0.9828, 0.7459], ["Al", 0.5305, 0.1353, 0.9294], ["O", 0.1331, 0.141, 0.7711], ["O", 0.8021, 0.6892, 0.6969], ["O", 0.1857, 0.8923, 0.7651], ["Al", 0.3865, 0.7818, 0.5747], ["Al", 0.6718, 0.4716, 0.7729], ["Sr", 0.4853, 0.0009, 0.6201], ["Al", 0.2426, 0.2419, 0.7549], ["Sr", 0.7859, 0.7638, 0.9319], ["Al", 0.4084, 0.3983, 0.9303], ["O", 0.2682, 0.8604, 0.8992], ["O", 0.0961, 0.2882, 0.8599], ["O", 0.8736, 0.3662, 0.8865], ["O", 0.4843, 0.3394, 0.7209], ["Al", 0.6478, 0.2324, 0.6296], ["O", 0.8969, 0.3682, 0.9818], ["Sr", 0.0207, 0.7863, 0.8456], ["Al", 0.3059, 0.351, 0.5995], ["Sr", 0.8782, 0.4174, 0.606], ["O", 0.1537, 0.3111, 0.6053]]}, "structure_after_r2scan": {"lattice_angstrom": [[11.361, 0.0, 0.0], [0.0, 11.361, 0.0], [0.0, 0.0, 33.815]], "sites_fractional": [["Ge", 0.9904, 0.987, 0.4169], ["Ge", 0.2822, 0.2755, 0.4209], ["Ge", 0.0165, 0.5173, 0.4216], ["Ge", 0.2297, 0.745, 0.4145], ["Ge", 0.5223, 0.0233, 0.424], ["Ge", 0.7225, 0.2431, 0.4186], ["Ge", 0.4861, 0.5015, 0.4131], ["Ge", 0.7781, 0.7793, 0.4296], ["Ge", 0.1239, 0.3713, 0.3811], ["Ge", 0.3836, 0.1284, 0.38], ["Ge", 0.1196, 0.8788, 0.3739], ["Ge", 0.3697, 0.6334, 0.3732], ["Ge", 0.6189, 0.3772, 0.3754], ["Ge", 0.8703, 0.1297, 0.3791], ["Ge", 0.6288, 0.8761, 0.3834], ["Ge", 0.8722, 0.6305, 0.3831], ["Ge", 0.9992, 0.2496, 0.337], ["Ge", 0.2541, 0.0051, 0.3365], ["Ge", 0.9957, 0.746, 0.3357], ["Ge", 0.2464, 0.4968, 0.3359], ["Ge", 0.4988, 0.2495, 0.3344], ["Ge", 0.7495, 0.9992, 0.3374], ["Ge", 0.5053, 0.7562, 0.3364], ["Ge", 0.7522, 0.5041, 0.3373], ["Ge", 0.125, 0.125, 0.294], ["Ge", 0.375, 0.375, 0.294], ["Ge", 0.125, 0.625, 0.294], ["Ge", 0.375, 0.875, 0.294], ["Ge", 0.625, 0.125, 0.294], ["Ge", 0.875, 0.375, 0.294], ["Ge", 0.625, 0.625, 0.294], ["Ge", 0.875, 0.875, 0.294], ["Ge", 0.0, 0.0, 0.252], ["Ge", 0.25, 0.25, 0.252], ["Ge", 0.0, 0.5, 0.252], ["Ge", 0.25, 0.75, 0.252], ["Ge", 0.5, 0.0, 0.252], ["Ge", 0.75, 0.25, 0.252], ["Ge", 0.5, 0.5, 0.252], ["Ge", 0.75, 0.75, 0.252], ["Ge", 0.125, 0.375, 0.21], ["Ge", 0.375, 0.125, 0.21], ["Ge", 0.125, 0.875, 0.21], ["Ge", 0.375, 0.625, 0.21], ["Ge", 0.625, 0.375, 0.21], ["Ge", 0.875, 0.125, 0.21], ["Ge", 0.625, 0.875, 0.21], ["Ge", 0.875, 0.625, 0.21], ["Ge", 0.0, 0.25, 0.168], ["Ge", 0.25, 0.0, 0.168], ["Ge", 0.0, 0.75, 0.168], ["Ge", 0.25, 0.5, 0.168], ["Ge", 0.5, 0.25, 0.168], ["Ge", 0.75, 0.0, 0.168], ["Ge", 0.5, 0.75, 0.168], ["Ge", 0.75, 0.5, 0.168], ["Ge", 0.125, 0.125, 0.126], ["Ge", 0.375, 0.375, 0.126], ["Ge", 0.125, 0.625, 0.126], ["Ge", 0.375, 0.875, 0.126], ["Ge", 0.625, 0.125, 0.126], ["Ge", 0.875, 0.375, 0.126], ["Ge", 0.625, 0.625, 0.126], ["Ge", 0.875, 0.875, 0.126], ["Ge", 0.996, 0.0003, 0.0826], ["Ge", 0.2484, 0.2526, 0.0847], ["Ge", 0.0041, 0.4942, 0.083], ["Ge", 0.255, 0.7479, 0.0852], ["Ge", 0.5025, 0.9938, 0.0836], ["Ge", 0.7489, 0.2528, 0.0826], ["Ge", 0.5094, 0.494, 0.0837], ["Ge", 0.7465, 0.7514, 0.0814], ["Ge", 0.1149, 0.3548, 0.0387], ["Ge", 0.3781, 0.1274, 0.0455], ["Ge", 0.1314, 0.8739, 0.044], ["Ge", 0.3829, 0.6194, 0.046], ["Ge", 0.6399, 0.3844, 0.0356], ["Ge", 0.8684, 0.1282, 0.0399], ["Ge", 0.6157, 0.8703, 0.0361], ["Ge", 0.8806, 0.625, 0.0418], ["Ge", 0.9884, 0.2332, 0.9904], ["Ge", 0.2255, 0.0321, 0.0067], ["Ge", 0.0301, 0.7295, 0.0022], ["Ge", 0.2441, 0.5009, 0.0103], ["Ge", 0.5208, 0.2306, 0.0035], ["Ge", 0.7338, 0.0145, 0.9972], ["Ge", 0.4845, 0.736, 0.9956], ["Ge", 0.8057, 0.4805, 0.9937], ["O", 0.3593, 0.4624, 0.5846], ["O", 0.5436, 0.0997, 0.7517], ["Al", 0.8643, 0.5433, 0.8251], ["O", 0.5818, 0.5757, 0.7541], ["Al", 0.7168, 0.7395, 0.8391], ["O", 0.1386, 0.6141, 0.9961], ["Sr", 0.9382, 0.2538, 0.7907], ["Al", 0.6064, 0.6557, 0.5925], ["O", 0.2983, 0.3445, 0.8952], ["O", 0.9772, 0.477, 0.7976], ["O", 0.3838, 0.6309, 0.8916], ["Al", 0.5308, 0.6094, 0.9085], ["O", 0.4751, 0.1772, 0.6442], ["O", 0.1238, 0.632, 0.4319], ["O", 0.1676, 0.3667, 0.7626], ["O", 0.9203, 0.1583, 0.6025], ["O", 0.1091, 0.0528, 0.553], ["Sr", 0.57, 0.6883, 0.6916], ["Sr", 0.9502, 0.5133, 0.7109], ["O", 0.9114, 0.8335, 0.6578], ["Al", 0.7977, 0.285, 0.7065], ["O", 0.4486, 0.2493, 0.9554], ["Sr", 0.251, 0.0144, 0.4933], ["O", 0.5357, 0.1688, 0.8822], ["O", 0.7244, 0.0429, 0.8053], ["Al", 0.129, 0.4854, 0.7934], ["O", 0.9894, 0.1935, 0.9382], ["O", 0.1767, 0.4135, 0.5166], ["O", 0.1251, 0.9787, 0.6347], ["Al", 0.3496, 0.909, 0.9371], ["Sr", 0.3025, 0.168, 0.8508], ["O", 0.3929, 0.7456, 0.7588], ["Al", 0.843, 0.6908, 0.6486], ["O", 0.7466, 0.7077, 0.6069], ["Sr", 0.8736, 0.1259, 0.4881], ["O", 0.8086, 0.957, 0.9573], ["O", 0.6453, 0.6735, 0.8798], ["O", 0.4165, 0.417, 0.5076], ["O", 0.6942, 0.2497, 0.5846], ["O", 0.3078, 0.6694, 0.614], ["O", 0.6161, 0.1222, 0.9757], ["Al", 0.6912, 0.0575, 0.7545], ["Sr", 0.5135, 0.7678, 0.4866], ["Sr", 0.8114, 0.0226, 0.6714], ["Al", 0.3874, 0.2573, 0.6783], ["O", 0.5171, 0.7829, 0.5819], ["O", 0.9834, 0.262, 0.5285], ["Al", 0.9175, 0.4842, 0.9098], ["Al", 0.2625, 0.8832, 0.8514], ["O", 0.7119, 0.2624, 0.6652], ["Al", 0.4492, 0.5145, 0.5446], ["O", 0.3704, 0.9689, 0.8314], ["O", 0.8022, 0.1543, 0.7351], ["Sr", 0.2758, 0.5624, 0.4781], ["Al", 0.159, 0.3963, 0.8814], ["O", 0.0552, 0.8094, 0.5888], ["O", 0.2775, 0.2239, 0.4706], ["O", 0.3741, 0.6529, 0.5336], ["Al", 0.2451, 0.7422, 0.7759], ["Al", 0.3021, 0.3155, 0.5132], ["O", 0.8176, 0.5474, 0.9463], ["Sr", 0.7318, 0.5023, 0.4924], ["Sr", 0.8357, 0.7983, 0.746], ["O", 0.0619, 0.0442, 0.4579], ["Sr", 0.8505, 0.8194, 0.5506], ["O", 0.7738, 0.403, 0.7387], ["O", 0.2915, 0.7823, 0.46], ["O", 0.1986, 0.4998, 0.8415], ["Al", 0.3212, 0.6025, 0.8459], ["Sr", 0.3626, 0.4918, 0.7434], ["O", 0.0867, 0.0981, 0.9986], ["O", 0.9489, 0.4977, 0.5512], ["O", 0.7348, 0.4727, 0.8167], ["O", 0.7022, 0.9338, 0.7233], ["O", 0.0732, 0.4763, 0.9147], ["Al", 0.8447, 0.9947, 0.8323], ["O", 0.3584, 0.7974, 0.9728], ["Sr", 0.0962, 0.5892, 0.5934], ["Sr", 0.2059, 0.655, 0.9311], ["O", 0.4621, 0.9706, 0.4677], ["O", 0.2933, 0.8881, 0.5699], ["Sr", 0.5657, 0.9726, 0.85], ["Al", 0.7773, 0.1157, 0.5822], ["Al", 0.1501, 0.9384, 0.584], ["Al", 0.021, 0.4093, 0.5163], ["Al", 0.5088, 0.6756, 0.7866], ["O", 0.9457, 0.9372, 0.7961], ["O", 0.4241, 0.5708, 0.8114], ["O", 0.9732, 0.4729, 0.4694], ["Al", 0.3886, 0.5257, 0.6337], ["O", 0.6016, 0.7801, 0.8077], ["O", 0.319, 0.4764, 0.9649], ["O", 0.5672, 0.6795, 0.9554], ["O", 0.8339, 0.6881, 0.8074], ["O", 0.3219, 0.2318, 0.5558], ["O", 0.129, 0.9586, 0.8433], ["O", 0.6388, 0.1216, 0.4385], ["Al", 0.095, 0.9827, 0.7923], ["O", 0.9061, 0.5947, 0.8726], ["O", 0.9405, 0.5726, 0.6402], ["O", 0.1709, 0.6105, 0.7663], ["O", 0.2668, 0.1846, 0.7046], ["O", 0.881, 0.8948, 0.4415], ["O", 0.3998, 0.8439, 0.6728], ["O", 0.5434, 0.5743, 0.4542], ["O", 0.8032, 0.0185, 0.544], ["Al", 0.2987, 0.7289, 0.6642], ["Al", 0.4886, 0.2395, 0.7614], ["O", 0.5282, 0.4548, 0.9145], ["Al", 0.0587, 0.8389, 0.6431], ["O", 0.7402, 0.7331, 0.4781], ["O", 0.2583, 0.0198, 0.956], ["O", 0.7969, 0.8658, 0.86], ["Al", 0.9543, 0.2329, 0.8883], ["O", 0.009, 0.7715, 0.9522], ["O", 0.4819, 0.9745, 0.9246], ["O", 0.3585, 0.4129, 0.4278], ["Sr", 0.0376, 0.9853, 0.9337], ["Sr", 0.0906, 0.1842, 0.6617], ["Sr", 0.6416, 0.3455, 0.8636], ["O", 0.6769, 0.0531, 0.6194], ["O", 0.5971, 0.5642, 0.5497], ["O", 0.3583, 0.5919, 0.6815], ["Al", 0.0439, 0.186, 0.5691], ["O", 0.538, 0.5727, 0.63], ["O", 0.7726, 0.308, 0.4618], ["O", 0.1481, 0.7453, 0.6697], ["O", 0.9415, 0.3121, 0.6882], ["O", 0.3491, 0.2117, 0.7832], ["O", 0.9018, 0.1119, 0.8603], ["O", 0.573, 0.3336, 0.7896], ["O", 0.2443, 0.7372, 0.8304], ["O", 0.3244, 0.3655, 0.6464], ["Sr", 0.3828, 0.9601, 0.7384], ["Al", 0.5205, 0.122, 0.93], ["O", 0.1132, 0.1251, 0.7728], ["O", 0.784, 0.6613, 0.6952], ["O", 0.1798, 0.8781, 0.7661], ["Al", 0.3662, 0.7504, 0.5737], ["Al", 0.6621, 0.4487, 0.7714], ["Sr", 0.4664, 0.9695, 0.6181], ["Al", 0.2223, 0.2228, 0.7543], ["Sr", 0.7766, 0.7556, 0.9321], ["Al", 0.3986, 0.3869, 0.9313], ["O", 0.2526, 0.8535, 0.9017], ["O", 0.0842, 0.2746, 0.8615], ["O", 0.8596, 0.355, 0.8872], ["O", 0.4603, 0.3205, 0.7177], ["Al", 0.6229, 0.2028, 0.6293], ["O", 0.8998, 0.3656, 0.9798], ["Sr", 0.006, 0.766, 0.8431], ["Al", 0.2852, 0.3233, 0.5951], ["Sr", 0.8551, 0.3825, 0.6097], ["O", 0.1314, 0.2853, 0.6001]]}, "definitions": "The barrier for holes is the channel's valence edge less the insulator's, and that for electrons is the insulator's conduction edge less the channel's. By our own rule, the glass's valence edge passes over one filled level for every 20 anions, which in oxides usually puts it 0.2 to 0.7 eV under the highest, and with nitrogen can put it further. Its conduction edge passes over up to as many empty levels that are spread over fewer than ten atoms.", "run_times": ["r²SCAN and HSE06 on the channel's crystal in our DFT code (8 atoms): 44 s on 16 vCPUs (Intel Xeon).", "melt, quench and vibrations of the glass with PET-MAD, 6 runs (115 atoms): 1,566 to 2,793 s each on 4 vCPUs (AMD EPYC).", "r²SCAN relaxation of the glass in our DFT code, 6 runs (115 atoms): 110 to 306 s each on 16 vCPUs (AMD EPYC, Intel Xeon).", "levels of the glass in our DFT code, once with HSE06 and twice with dielectric-dependent PBE0, 6 runs (115 atoms): 234 to 694 s each on 16 vCPUs (AMD EPYC, Intel Xeon).", "melt and quench of the insulator on the channel with PET-MAD, 10 runs (242 atoms): 986 to 2,566 s each on 16 vCPUs (AMD EPYC).", "r²SCAN relaxation of the stack in our DFT code, 10 runs (242 atoms): 253 to 791 s each on 16 vCPUs (AMD EPYC, Intel Xeon)."]}